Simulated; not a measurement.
{"formula": "C10H12Br4CuN2", "space_group": "C2/c", "property": "band gap", "method": {"name": "HSE06, without phonons or spin–orbit coupling", "program": "dft", "known_error": "In our tests on 44 magnetic insulators of 3d metals, HSE06 missed the measured gap, mostly an edge of absorption, by 0.7 eV on average, and was usually too wide."}, "notes": ["The least direct gap is taken within one spin.", "Coordinates of k are in the reciprocal axes of the conventional cell.", "The remaining notes are on the crystal's structure and ground state.", "r²SCAN binds monovalent Cu in halides too weakly against divalent Cu and the metal, by 0.3 to 0.5 eV for each Cu atom in our tests against measurement. So it makes the real CuCl, CuBr and CuI unstable, and halides with less Cu too stable.", "r²SCAN+rVV10 can choose the wrong magnetic order, or give one to a crystal that really has none."], "caution": "The crystal's structure or ground state is in some doubt; see the notes after the results.", "values": {"band_gap_eV": 2.2, "gap_type": "indirect", "valence_top_at": "Γ", "conduction_bottom_at": "zone-boundary point k = (0.5, 0.5, 0)", "least_direct_gap_eV": 2.24, "least_direct_gap_at": "Γ", "sizes_of_the_largest_moments_within_atomic_spheres_μB": {"Cu": 0.59}}, "structure": {"cell": {"a": 8.019, "b": 13.827, "c": 13.586, "beta": 97.51}, "sites": [["N", "8f", 0.1673, 0.1105, 0.4551], ["H", "8f", 0.0764, 0.29, 0.9851], ["H", "8f", 0.0564, 0.1935, 0.8304], ["H", "8f", 0.0739, 0.2304, 0.3751], ["H", "8f", 0.1179, 0.0405, 0.6834], ["H", "8f", 0.2258, 0.0878, 0.3962], ["H", "8f", 0.2404, 0.508, 0.4632], ["Cu", "4e", 0, 0.5386, 0.25], ["C", "8f", -0.0041, 0.2237, 0.5227], ["C", "8f", 0.0089, 0.1692, 0.6093], ["C", "8f", 0.077, 0.1926, 0.4451], ["C", "8f", 0.1037, 0.0846, 0.617], ["C", "8f", 0.1833, 0.0564, 0.5378], ["Br", "8f", 0.1138, 0.428, 0.1423], ["Br", "8f", 0.2301, 0.3508, 0.7741]], "relaxed_in": "r²SCAN+rVV10", "starting_structure": "a measured one from the Crystallography Open Database"}, "ground_state": {"method": "r²SCAN+rVV10", "program": "dft", "energy_above_hull_meV_per_atom": 173, "band_gap_eV": 0.82, "magnetic_order": "ferromagnetic", "kind_of_order_is_decided_in_this_method": false}, "notes_on_the_results": {"notes": ["Both edges belong to the minority spin.", "The remaining notes are on the crystal's structure and ground state.", "Its volume ends 7% smaller than in the measured structure from which it began. The calculation leaves out thermal and zero-point expansion.", "The magnetic order is undecided, since the lowest states are too close to rank with confidence."]}, "run_times": {"this_property": ["HSE06 single point with band energies (58 atoms, 12 k-points, bands at 4 k-points, spin-polarised): 2.1 min on 32 vCPUs (Intel Xeon)."]}}